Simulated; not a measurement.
{"formula": "BaSr4Au2O8", "space_group": "I4/mmm", "property": "point defect", "of": {"defect": "Ba on Sr's site"}, "method": {"name": "r²SCAN supercell at one k-point, searched from several starting structures in PBEsol, corrected for its size, and set against HSE06's band edges", "program": "VASP 6.6.1, with our DFT code for the band edges and the permittivity, and pydefect 0.10.1 for the correction"}, "notes": ["Charges from +2 to −2 were calculated, in a supercell of 60 atoms whose images lie 10.7 Å apart. There, at one mean-value k-point, away from Γ, VASP relaxed 17 defect structures with PBEsol, and then, with r²SCAN, the best at each charge that the defect held. A relaxation stops, often at its first step in the second functional, once it is predicted to gain under 4 meV more in the first or 8 meV in the second, and that gain is counted. One that runs out of steps may have up to 50 meV left. The size correction (after Kumagai and Oba) uses a static permittivity of 12.4 to 13.4 by axis.", "O₂ is taken as no richer than at 1000 K and 1 bar, and all else is at 0 K.", "An electron that might trap itself beside it wasn't sought. Only the nearest neighbours are listed, so longer bonds may be left out. HSE06 often makes so wide a gap too narrow, by a few tenths of an eV or, in the widest, by over 2 eV, so levels may lie further from one edge or both than is given, and one just inside the true gap may be missed. The edges' error also passes into the formation energies of charged states, and of those with a shallow or localised carrier.", "The remaining notes are on the crystal's structure and ground state.", "In our tests on compounds of Rh, Ir, Pd, Pt or Au with oxygen or a halogen, the gap in r²SCAN was typically 30 to 50% narrower than HSE06's, which may itself be too wide."], "caution": "Some of these results are doubtful; see the notes after them.", "structure": {"cell": {"a": 8.434, "c": 6.584}, "sites": [["Ba", "2a", 0, 0, 0], ["Sr", "8h", 0.2784, 0.2784, 0], ["Au", "4d", 0, 0.5, 0.25], ["O", "16n", 0, 0.2603, 0.2432]], "relaxed_in": "r²SCAN", "starting_structure": "a calculated one, made by putting other elements into a structure from the Materials Project or the Crystallography Open Database and relaxing it with the learned potential PET-OMat"}, "values": {"host_band_gap_eV": 3.02, "stable_charges": [0], "transition_levels": [], "formation_energy_with_fermi_level_at_valence_band_top_eV": {"0": 0.38}, "formation_energy_with_fermi_level_in_mid_gap_eV": 0.38, "growth_for_these_energies": {"favours_the_defect": "most", "chemical_potentials_from_elements_at_0_K_eV": {"Ba": -4.64, "Sr": -4.85}, "in_equilibrium_with": ["O₂ gas at 1000 K and 1 bar", "solid SrO from the Materials Project", "solid Ba₂AuO₃ (structure by analogy)"]}, "opposite_growth": {"chemical_potentials_from_elements_at_0_K_eV": {"Ba": -4.66, "Sr": -4.85}, "in_equilibrium_with": ["elemental Au", "O₂ gas at 1000 K and 1 bar", "solid SrO from the Materials Project"], "adds_to_formation_energy_eV": 0.02}}, "ground_state": {"method": "r²SCAN", "program": "our DFT code", "energy_above_hull_meV_per_atom": 0, "magnetic_order": "none"}, "notes_on_the_results": {"notes": ["Aligned by the mean electrostatic potential, HSE06's valence-band top lies 0.87 eV below r²SCAN's, and its conduction-band bottom 0.40 eV above r²SCAN's, whose gap is 1.74 eV with the supercell's settings. These values leave out spin–orbit coupling, which narrows the ground state's gap by 0.04 eV. Unless it is said below, a deep level stays put while those edges move, so its depth changes by that edge's shift.", "At a charge of 0, it has 8 O at 2.65 to 2.89 Å, where Sr had 8 O at 2.54 to 2.85 Å. At a charge of +1 the defect has the localised hole. 27% of its orbital is on one O, with 26% on one Au and 25% on another O nearby. The first O's bond to Au, of 2.02 Å, shortens by 0.08 Å, its 3 bonds to Sr, of 2.55 to 2.90 Å, lengthen by between 0.01 and 0.12 Å, and its 2 bonds to Ba, of 2.65 to 2.70 Å, lengthen by 0.07 Å.", "The following capture's numbers are only for information, and aren't settled, since the energy of one of its two charges isn't. At a charge of +1 the defect can capture an electron from the conduction-band bottom, which frees 2.77 eV. The atoms then move, by 1.9 amu^½ Å in mass-weighted distance, and give 0.66 eV to phonons, so the emission peaks at 2.11 eV. Of that relaxation, 0.32 eV is the correction for the cell's size, mostly for the ions' polarisation beyond it. The motion and its forces are only those within the cell. By the forces that set off that motion, the phonons' mean energy is 59 meV, and so the Huang–Rhys factor is 11. That makes the band 0.47 eV wide at half its height in the cold, and 0.51 eV at 300 K. The two states' parabolas cross 1.7 eV up, which is the classical barrier to capture without light. Any error in HSE06's gap passes into these energies.", "A hole traps itself beside it by 0.25 eV, and in the perfect crystal by perhaps 0.27 eV, so the defect hardly binds it, and the energy and levels at a charge of +1 aren't counted.", "These numbers aren't settled, and are only for information. With the Fermi level at the valence-band top, the formation energy came out at 0.14 eV at a charge of +1. A localised carrier's energy is from an orbital of the distorted cell without it, and moves with its band edge from r²SCAN to HSE06. Counted from the valence-band top, the runs put the level (+1/0) at 0.25 eV."], "on_the_method": {"known_error": "This sort of defect wasn't checked systematically, but donors' levels deeper than 0.1 eV were 0.4 eV from measured ones on average, and anion vacancies' 0.6 eV; formation energies were 0.5 eV off for Schottky and Frenkel pairs, nearly all in halides, and a like calculation of neutral oxygen vacancies was 0.8 eV off."}}, "run_times": {"this_property": ["Our DFT code, r²SCAN single point (15 atoms, 45 k-points): 9 s on 4 vCPUs (Intel Xeon).", "Our DFT code, HSE06 single point with band energies (15 atoms, 45 k-points, bands at 1 k-point): 44 s on 16 vCPUs (AMD EPYC).", "Our DFT code, r²SCAN single point with band energies (15 atoms, 5×5×5 k-mesh, bands at 4 k-points): 12 s on 4 vCPUs (Intel Xeon).", "Our DFT code, r²SCAN DFPT Γ-point phonons, permittivity and Born charges with their ground state (15 atoms, 4×4×4 k-mesh, further k-points of its own for the field's response): 43 s on 16 vCPUs (AMD EPYC).", "pydefect, finite-size charge corrections, 19 runs: 2 to 3 s each on 4 vCPUs (AMD EPYC), summing to 46 s.", "Its runs, timed or not, include those on the perfect crystal, and any on an element, but not those behind its hull of competing phases."]}}